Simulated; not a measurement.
{"formula": "K2CdFeO4", "space_group": "I-4", "property": "magnetic ground state among collinear orders", "method": {"name": "r²SCAN+U (U = 2.5 eV on Fe)", "program": "dft", "known_error": "On oxides and halides with a U in our tests, it told rightly whether a magnet has a net moment or is an antiferromagnet in 158 of 184, missed measured ordered moments by 0.3 μB on average, and gave an order to 10 of 11 that really have none. Its competing phases and elements may have used any of our builds. Put on one zero, their energies agreed within 0.13 meV per atom in nine of ten, but about one magnetic run in fifty ended in another state."}, "notes": ["The moments are spins alone, and a site's is that within a sphere whose radius is about 0.4 of its atom's shortest bond.", "In our tests on oxides, the gap in r²SCAN with a U missed measured ones by 0.5 eV on average, and was about as often too wide as too narrow."], "caution": "Some of these results are doubtful; see the notes after them.", "structure": {"cell": {"a": 5.983, "c": 7.182}, "sites": [["K", "2a", 0, 0, 0], ["K", "2c", 0, 0.5, 0.25], ["Cd", "2b", 0, 0, 0.5], ["Fe", "2d", 0, 0.5, 0.75], ["O", "8g", 0.1575, 0.275, 0.6485]], "relaxed_in": "r²SCAN+U (U = 2.5 eV on Fe)", "starting_structure": "a calculated one from the Alexandria database"}, "values": {"magnetic_order": "antiferromagnetic", "kind_of_order_is_decided_in_this_method": true, "net_moment_μB_per_formula_unit": 0.0, "site_moments_μB": {"Fe": [3.09, -3.09], "O": [0.09, -0.09]}, "list_of_orders": [{"order": "the ground state's order (spins opposed in half of the Fe–Fe pairs at 5.55 Å, all at 5.98 Å and all at 7.18 Å)", "energy_meV_per_magnetic_atom": -7.2}, {"order": "spins opposed in half of the Fe–Fe pairs at 5.55 Å, all at 5.98 Å and none at 7.18 Å", "energy_meV_per_magnetic_atom": -7.2}, {"order": "spins opposed in half of the Fe–Fe pairs at 5.55 Å, half at 5.98 Å and all at 7.18 Å", "energy_meV_per_magnetic_atom": -4.5}, {"order": "spins opposed in all of the Fe–Fe pairs at 5.55 Å, none at 5.98 Å and none at 7.18 Å", "energy_meV_per_magnetic_atom": -1.5}, {"order": "parallel spins", "energy_meV_per_magnetic_atom": 0}]}, "ground_state": {"method": "r²SCAN+U", "program": "dft", "energy_above_hull_meV_per_atom": 51}, "notes_on_the_results": {"notes": ["By their coarse meshes of k-points, the list's energies can be several meV off.", "Spins are opposed in half of the Fe–Fe pairs at 5.55 Å and in all at 5.98 Å. The spins form (111) layers 1.8 Å apart, two up and two down.", "This is the lowest state found from seven collinear starts. The list's distances and energies, per Fe, are from rougher runs with fewer k-points, on the structure relaxed from parallel spins. With the full k-points, and relaxed only where that promised a gain, this state lies 7.2 meV per Fe below parallel spins. Relaxing this order promised next to no gain, so its structure is the one to which the parallel start relaxed. The list leaves out further states, from −0.8 up.", "The electrons with a U may settle in several states, and this is the lowest that a search found in this cell."]}}